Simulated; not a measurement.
{"formula": "Au(O2)F", "space_group": "C222_1", "property": "refractive index and optical absorption", "method": {"name": "r²SCAN+rVV10 by independent particles, moved to HSE06's gap, without excitons, local fields, phonons or spin–orbit coupling", "program": "dft", "known_error": "In our tests on 54 crystals with direct gaps over 1.2 eV, it missed the refractive index measured below the gap by 3% on average, while Abbe numbers were about a quarter too high, and absorption near the edge was often only half the measured."}, "notes": ["Local fields would lower the index and the absorption most for light polarised perpendicular to its layers. In our tests on four layered semiconductors, that index less the one within the layers was 0.2 to 0.6 too high, so a large birefringence may be half the real one, and a small one many times too small or of the wrong sign. If p, d or f levels of Au form a band edge, spin–orbit coupling mixes them, which can brighten a weak or forbidden transition, though not one that parity forbids, and can shrink the spread between polarisations.", "Local fields, which are strong in an O–O pair, would lower the index most along its bond, and can halve the birefringence.", "The onsets share the error of HSE06's gap. In our one test on a compound with trivalent Cu, Ag or Au, the mixed-valent AgO, HSE06's gap was a few tenths of an eV narrower than the measured one, though it often overstates other metals' gaps between d levels.", "Coordinates of k are in the reciprocal axes of the conventional cell."], "caution": "Some of these results are doubtful; see the notes after them.", "structure": {"cell": {"a": 6.755, "b": 7.64, "c": 4.171}, "sites": [["Au", "4a", 0.2246, 0, 0], ["O", "8c", 0.0952, 0.3643, 0.7847], ["F", "4b", 0, 0.1277, 0.25]], "relaxed_in": "r²SCAN+rVV10", "starting_structure": "a calculated one from the Alexandria database"}, "values": {"refractive_index_at_long_wavelengths": 2.62, "electronic_permittivity": 6.89, "refractive_index_at_589_nm": 3.36, "refractive_index_at_589_nm_by_polarisation": {"along a": 3.83, "along b": 2.94, "along c": 3.26}, "birefringence_at_long_wavelengths": 0.742, "birefringence_at_589_nm": 0.889, "abbe_number": null, "onset_of_direct_absorption_at_1_per_μm_eV": 2.26, "onset_above_band_gap_eV": 0.39, "onset_of_direct_absorption_at_10_per_μm_eV": 2.38, "direct_absorption_at_589_nm_per_μm": 0, "efficiency_of_an_ideal_solar_cell_0.5_μm_thick_by_direct_absorption_percent": 13.7}, "ground_state": {"method": "r²SCAN+rVV10", "program": "dft", "energy_above_hull_meV_per_atom": 145, "magnetic_order": "none"}, "notes_on_the_results": {"notes": ["Every transition is moved up by 0.82 eV, which makes the least direct gap 2.25 eV, as in HSE06. The band gap in HSE06 is 1.87 eV, and without phonons nothing is absorbed between the two.", "The transition across r²SCAN+rVV10's least direct gap, at a point near k = (0.29, 0, 0), is weak: its Kane energy 2|p|²/m is 0.29 eV, as a mean over polarisations (0.00 along a, 0.63 along b and 0.23 along c). The first transition at that point whose mean Kane energy is 1 eV or more lies 0.85 eV higher.", "Some polarisation reaches 1 per μm at 2.25 eV, and at 2.36 eV all of them do, a spread of 0.11 eV. By axis, it is first reached at 2.36 eV along a, 2.25 eV along b and 2.27 eV along c.", "Up to 9 eV, the mean ε₂, smoothed by 0.1 eV, has peaks of 15 at 2.9 eV, 11 at 3.7 eV, 1.9 at 5.3 eV and 1.9 at 5.9 eV.", "The mean index rises by 1.0733 from 656 to 486 nm, for an Abbe number of 2.2, which doesn't count, since the crystal absorbs at or near those wavelengths.", "Sunlight (AM1.5G) offers 17.7 mA/cm² above the band gap of 1.87 eV, of which a film 500 nm thick on a mirror, with no reflection at its front, absorbs 9.5 by direct transitions. With only the radiative loss of a perfect absorber with that gap, a film's efficiency would be 13.7%. With so indirect a gap a real film also absorbs with a phonon's help, as silicon does, and could be far more efficient.", "Spin–orbit coupling, which is left out, narrows the least direct gap by 0.08 eV, and may move the onsets by as much.", "In hindsight, the test on AgO probably shows no error of HSE06's.", "The remaining notes are on the crystal's structure and ground state.", "In our tests on compounds of Rh, Ir, Pd, Pt or Au with oxygen or a halogen, so narrow a gap in r²SCAN+rVV10 was typically 45 to 65% narrower than HSE06's, which may itself be too wide."]}, "run_times": {"this_property": ["HSE06 single point with band energies (8 atoms, 128 k-points, bands at 3 k-points): 16 s on 16 vCPUs (AMD EPYC).", "r²SCAN+rVV10 single point with independent-particle optics (8 atoms, 160 k-points, 80-point k-mesh for the optics, 63 bands, k·p interpolation between the k-points): 42 s on 4 vCPUs (Intel Xeon).", "r²SCAN+rVV10 single point with independent-particle optics (8 atoms, 160 k-points, 1 k-point for the optics, 11 empty bands): 24 s on 4 vCPUs (Intel Xeon).", "Together these used 8.7 vCPU-minutes."]}}